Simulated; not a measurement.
{"formula": "NiB", "space_group": "I4_1/amd", "property": "Bader charges", "method": {"name": "r²SCAN, with Bader's analysis of the density", "program": "our DFT code", "known_error": "In our tests on over 100 crystals, our DFT code's and VASP's mean charges of an element differed by 0.01 e in the median, and by about 0.3 e at most, in perchlorates, where our DFT code's match a calculation with all the electrons."}, "notes": ["A Bader charge is not an oxidation state: in a salt it's usually smaller, and in an alloy it also counts how the atoms share the space.", "Our own script averages the atoms' charges, and gives any maximum of the density on a bond between two like atoms of a non-metal or metalloid to those atoms.", "Electrons between the atoms, as in an electride, count as an atom's unless the density has a maximum there."], "caution": "The crystal's structure or ground state is in some doubt; see the notes after the results.", "structure": {"origin_choice": 2, "cell": {"a": 2.938, "c": 14.663}, "sites": [["Ni", "8e", 0, 0.25, 0.0737], ["B", "8e", 0, 0.25, 0.2157]], "relaxed_in": "r²SCAN", "starting_structure": "a guess, made by putting other elements into another crystal's structure, and relaxing or resizing it with learned potentials"}, "values": {"mean_charges_e": {"Ni": 0.28, "B": -0.28}, "mean_basin_volumes_Å3": {"Ni": 8.9, "B": 6.9}}, "ground_state": {"method": "r²SCAN", "program": "our DFT code", "energy_above_hull_meV_per_atom": 20, "magnetic_order": "none"}, "notes_on_the_results": {"notes": ["The remaining notes are on the crystal's structure and ground state.", "Another structure of this formula, a measured one (COD 9008947) in space group Cmcm, lies 18 meV per atom below the crystal."]}, "run_times": {"this_property": ["Our DFT code, r²SCAN single point with Bader charges (8 atoms, 1,600 k-points): 16 s on 4 vCPUs (AMD EPYC)."]}}